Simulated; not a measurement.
{"formula": "LiCrGe2O6", "space_group": "P2_1/c", "property": "relaxed structure and ground state", "method": {"name": "r²SCAN", "program": "dft", "in_general": "The crystal is relaxed with density functional theory in a plane-wave PAW code, using r²SCAN, a meta-GGA functional, with spin. DFT starts from a learned potential's guess (PET-MAD or PET-OMat) where that lies near the starting structure, and from the starting structure too where the guess goes far. A few collinear magnetic orders are tried wherever a moment survives, and the relaxation keeps the starting symmetry unless such an order lowers it. All this is at 0 K, for perfectly ordered crystals, without zero-point energy, spin–orbit coupling, a Hubbard U or long-range dispersion forces."}, "caution": "Some of these results are doubtful; see the notes after them.", "structure": {"cell": {"a": 9.529, "b": 8.73, "c": 5.344, "beta": 103.01}, "sites": [["Li", "4e", 0.2436, 0.0097, 0.4607], ["Cr", "4e", 0.2486, 0.6593, 0.4595], ["Ge", "4e", 0.0547, 0.1587, 0.8264], ["Ge", "4e", 0.4529, 0.1558, 0.2281], ["O", "4e", 0.1129, 0.1863, 0.1611], ["O", "4e", 0.1329, 0.5052, 0.2431], ["O", "4e", 0.1361, 0.668, 0.7397], ["O", "4e", 0.3573, 0.6667, 0.182], ["O", "4e", 0.382, 0.2072, 0.4943], ["O", "4e", 0.3853, 0.5258, 0.6698]], "relaxed_in": "r²SCAN", "starting_structure": "a measured one from the Crystallography Open Database", "before_relaxation": {"space_group": "P2_1/c", "cell": {"a": 9.52, "b": 8.719, "c": 5.341, "beta": 103.15}, "sites": [["Li", "4e", 0.2429, 0.0141, 0.4639], ["Cr", "4e", 0.2487, 0.6599, 0.4614], ["Ge", "4e", 0.0542, 0.1584, 0.8246], ["Ge", "4e", 0.4532, 0.1556, 0.2266], ["O", "4e", 0.1129, 0.1891, 0.1577], ["O", "4e", 0.1308, 0.5072, 0.2447], ["O", "4e", 0.1359, 0.6679, 0.7409], ["O", "4e", 0.3573, 0.6675, 0.1841], ["O", "4e", 0.3824, 0.2094, 0.4903], ["O", "4e", 0.3858, 0.5259, 0.6688]]}}, "values": {"volume_Å3_per_atom": 10.83, "density_g_per_cm3": 4.6, "formation_energy_eV_per_atom": -2.058, "cohesive_energy_eV_per_atom": 5.04, "band_gap_eV": 2.7, "least_direct_gap_eV": 2.78, "magnetic_order": "ferromagnetic", "net_spin_moment_μB_per_formula_unit": 3.0, "largest_atomic_spin_moment_μB": 2.37}, "measured": ["Measured at 295 K: a = 9.520 Å, b = 8.719 Å, c = 5.341 Å and β = 103.15° (Redhammer et al., Acta Crystallographica C, 2008; COD 2016855). The relaxed volume is 0.3% larger. In the measured cell, the relaxed fractional coordinates put every atom within 0.05 Å of its measured place."], "notes_on_the_results": {"notes": ["Relaxed LiCrGe₂O₆: space group P2_1/c, 40 atoms in the primitive cell, 10.83 Å³ per atom, 4.60 g/cm³", "Neighbours: Li has 6 O at 2.03 to 2.36 Å [LiO₆ octahedron, uneven bonds, angles 74 to 114°]. Cr has 6 O at 1.91 to 2.06 Å [CrO₆ octahedron, angles 80 to 99°]. Ge1 and Ge2 have 4 O at 1.71 to 1.77 Å [GeO₄ tetrahedron, angles 101 to 118°]. O1 and O5 have 2 Ge at 1.75 to 1.77 Å (123 to 126° apart) and 1 Li at 2.15 to 2.36 Å. O2 has 1 Ge at 1.72 Å, 1 Cr at 1.95 Å and 1 Li at 2.03 Å. O3 and O4 have 1 Ge at 1.77 Å, 2 Cr at 1.99 to 2.06 Å and 1 Li at 2.08 to 2.09 Å. O6 has 1 Ge at 1.71 Å, 1 Cr at 1.91 Å (Ge–O–Cr 148°) and 1 Li at 2.30 Å. The shortest Li–Ge distance is 2.88 Å, Li–Cr 3.04 Å, Cr–Cr 3.11 Å, Ge–Ge 3.11 Å and Cr–Ge 3.22 Å.", "Formation energy: −2.058 eV per atom, from bcc Li (space group Im-3m), antiferromagnetic bcc Cr (space group Im-3m), Ge (space group Fd-3m) and O₂ molecules.", "Magnetism: undecided, since the lowest states are too close to rank with confidence. One has opposed spins and no net moment, and the results here are for another, which is ferromagnetic, with a net moment of 3.00 μB per formula unit (μ₀M = 0.323 T). The moments within atomic spheres, whose radii are about 0.4 of each atom's shortest bond and so grow with it, are Cr 2.37 μB.", "No state is clearly lower than this one, of those found from 15 collinear starts. On the structure relaxed from parallel spins, rougher runs with fewer k-points give the states these energies in meV per Cr, by the share of Cr–Cr pairs that are opposed: none at 3.11 Å, none at 5.47 Å and all at 5.59 Å, −0.4; none at 3.11 Å, all at 5.47 Å and all at 5.59 Å, −0.1; parallel, 0; half at 3.11 Å, none at 5.47 Å and all at 5.59 Å, +0.2; all at 3.11 Å, all at 5.47 Å and all at 5.59 Å, +0.8. With the full k-points, and relaxed only where that promised a gain, the best other state lies 0.4 meV per Cr lower. That is within these runs' error, and here parallel spins are shown. The gap depends on the order: in r²SCAN and on the same k-points, the other state, with opposed spins and no net moment, has a gap that is 0.12 eV wider. In the rougher runs, an opposed order at +1.0 meV per Cr has a gap in r²SCAN that is 0.39 eV wider than parallel spins'. The list leaves out further states, from +0.3 up.", "Band gap (r²SCAN): 2.70 eV, indirect, from a point near k = (0.5, 0.42, 0) to a point near k = (0.37, 0.01, −0.39). Both edges belong to the majority spin. The least direct gap within one spin is 2.78 eV, at a point near k = (0.35, 0.06, −0.4). Here k is in the reciprocal axes of the conventional cell."]}, "run_times": {"this_calculation": ["r²SCAN single point, 22 runs (spin-polarised): from 7 s (40 atoms, 16 k-points, light settings) to 1.8 min (80 atoms, 60 k-points) on 16 vCPUs, summing to 13 min.", "r²SCAN single point (40 atoms, 16 k-points, light settings): 13 s on 4 vCPUs (AMD EPYC).", "r²SCAN relaxation, 2 runs (spin-polarised): 38 s (40 atoms, 24 k-points, 6 steps) and 6.2 min (80 atoms, 60 k-points, 5 steps) on 16 vCPUs (Intel Xeon).", "r²SCAN single point with band energies, 3 runs (40 atoms, 120 k-points, spin-polarised): from 36 s (bands at 23 k-points) to 48 s (bands at 68 k-points) on 16 vCPUs (AMD EPYC), summing to 2.2 min.", "Together these used 6.0 vCPU-hours."]}}